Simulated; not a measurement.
{"formula": "Ni2Sc3B2N3", "space_group": "I4/mmm", "property": "plasma frequency and Fermi velocity", "method": {"name": "r²SCAN", "program": "The DFT code and BoltzTraP2 26.3.1", "known_error": "In our tests on 28 metals, its plasma frequencies missed the measured ones by 13% in the median and were mostly too high, most of all in the magnets Fe and FeSn, at 1.7 and 2.6 times the measured."}, "notes": ["BoltzTraP2 interpolated the bands from 456 irreducible k-points. The sums over the Fermi surface are at 300 K, without spin–orbit coupling. The plasma frequency is Drude's, unscreened. All electrons are taken to have one mean free path λ, which isn't calculated. Correlations that make electrons heavier are left out."], "values": {"plasma_frequency_eV": 3.89, "rms_fermi_velocity_1e5_m_per_s": 4.42, "resistivity_times_mean_free_path_1e-16_ohm_m2": 15.1, "lowest_plasma_frequency_eV": 2.86, "highest_plasma_frequency_eV": 4.31, "resistivity_times_mean_free_path_along_best_axis_1e-16_ohm_m2": 11.9, "resistivity_times_mean_free_path_along_worst_axis_1e-16_ohm_m2": 33.4}, "structure": {"cell": {"a": 3.276, "c": 19.261}, "sites": [["Ni", "4d", 0, 0.5, 0.25], ["Sc", "2a", 0, 0, 0], ["Sc", "4e", 0, 0, 0.3833], ["B", "4e", 0, 0, 0.1857], ["N", "2b", 0, 0, 0.5], ["N", "4e", 0, 0, 0.1108]], "relaxed_in": "r²SCAN", "starting_structure": "a calculated one from the Alexandria database"}, "ground_state": {"method": "r²SCAN", "program": "dft", "energy_above_hull_meV_per_atom": 27, "magnetic_order": "none"}, "notes_on_the_results": {"notes": ["The plasma frequency is 4.31 eV in the ab plane and 2.86 along c, with a root mean square of 3.89. On their own k-mesh, these sums have 0.31 states per eV and atom at the Fermi level.", "The resistivity times λ is 11.9 × 10⁻¹⁶ Ω m² in the ab plane and 33.4 along c, with a harmonic mean of 15.1."]}, "run_times": {"this_property": ["r²SCAN single point with band energies (10 atoms, 400 k-points, bands at 72 k-points): 8 s on 4 vCPUs (AMD EPYC).", "r²SCAN single point with band energies, 4 runs (10 atoms, 400 k-points): from 7 s (bands at 198 k-points) to 9 s (bands at 320 k-points) on 16 vCPUs (AMD EPYC), summing to 34 s.", "BoltzTraP2, band interpolation and Boltzmann transport, 3 runs (10 atoms, 5 bands): from 5 s (72 irreducible k-points) to 6 s (198 irreducible k-points) on 4 vCPUs (AMD EPYC), summing to 16 s.", "Together these used 11 vCPU-minutes."]}}